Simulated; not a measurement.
{"material": "amorphous Si₆₉Al₁₆Ti₁₅ oxide", "nominal_atomic_percent": {"Al": 5.48, "O": 65.75, "Si": 23.63, "Ti": 5.14}, "how_its_cells_were_made": "The learned potential PET-MAD-S 1.6 cooled 6 melts of about 102 atoms (starting temperature 4000 to 4500 K) at 87 to 98 K/ps, with its pressure corrected to DFT's, to 45% of their starting temperature, and then to 300 K in a few ps. VASP, in r²SCAN+rVV10 without spin, then relaxed each glass's atoms and volume at 0 K. Springs kept the hot anions from pairing. So fast a quench leaves more disorder than a real glass has, and the composition may really crystallise or unmix.", "cells": 6, "density": {"method": "The volume that VASP's r²SCAN+rVV10 gave after the learned potential's quench.", "known_error": "It was 4% from the measured density (root mean square) in 45 oxide glasses and dense films.", "g_per_cm3": 2.42}, "thermal_conductivity": {"method": "Calculated by the harmonic theory of Allen and Feldman, in r²SCAN+rVV10 without spin, by our plane-wave PAW DFT code. That relaxed each cell's atoms again at its volume, to 0.003 eV/Å, and found its force constants by perturbation theory, at 500 eV and Γ. They were interpolated to 4×4×4 wavevectors, with the long-ranged forces of the Born charges. A mode's diffusivity sums its couplings to the others by the heat flux, and we gave that sum's delta function a Gaussian's standard deviation of 1.4 meV, which is four spacings of the lower half of the modes. The modes have Bose–Einstein statistics, and the structure is frozen at every temperature. Anharmonicity, the long free paths of sound waves, any electrons' heat and a film's interfaces are left out.", "known_error": "It usually reads low, and it failed its check on films. For about 55 bulk oxide glasses at room temperature, it gave a median 0.8 of the measured value, and 0.65 to 1.1 for eight in ten. About a quarter of those were measured as diffusivities, which we multiplied by our own heat capacities. For 19 oxide and nitride films the median was 0.8 too, but that range was 0.5 to 1.6, and it predicted the changes between one laboratory's films no better than assuming none. In–Zn and In–Ga–Zn oxides read 0.45 to 0.75, and no oxide of Hf or Zr could be checked. Other temperatures are nearly unchecked, and the cold values can be much lower still, as Si₃N₄'s was at 100 K.", "numerical_tests": "In tests on three to fourteen oxide cells each, other k-points, a higher cutoff or HSE06 moved the value at 300 K by under 2%. Twice the atoms moved Al₂O₃'s by 2%, and SiO₂'s by −1 ± 8%. VASP's force constants, with our own sum, agreed within 3% in two cells.", "cautions": ["Some of these results are doubtful; see the notes after them."], "at_300_k_w_per_m_k": 0.855, "its_standard_error_over_the_cells": 0.01, "by_cell_at_300_k_w_per_m_k": {"1": 0.834, "2": 0.909, "3": 0.835, "4": 0.85, "5": 0.859, "6": 0.842}, "thermal_diffusivity_at_300_k_mm2_per_s": 0.485, "by_temperature_w_per_m_k": {"100 K": 0.429, "150 K": 0.593, "200 K": 0.708, "250 K": 0.791, "300 K": 0.855, "400 K": 0.942, "500 K": 0.998, "600 K": 1.03}, "notes_on_the_results": {"cautions": ["In cells 1 and 4, some interpolated modes away from Γ are imaginary, and are left out."]}}, "minimum_thermal_conductivity": {"method": "Cahill and Pohl's formula, for comparison, with the speeds of sound from Voigt's averages of VASP's r²SCAN+rVV10 elastic constants. For those a learned potential proposed how the ions follow a strain.", "known_error": "For about 75 oxides and nitrides, the value at 300 K was a median 1.0 times the measured one, and 0.7 to 1.6 for eight in ten. Such cells' Young's moduli average about a fifth under the measured ones, so the speeds are probably a tenth low.", "longitudinal_and_transverse_speeds_km_per_s": [5.73, 3.37], "at_300_k_w_per_m_k": 1.0, "at_high_temperature_w_per_m_k": 1.2}, "thermodynamics": {"method": "Our harmonic sums over the same r²SCAN+rVV10 modes of our DFT code, at constant volume.", "known_error": "They weren't checked against measurements. They leave out anharmonicity, expansion, the glass transition and the configurational entropy.", "heat_capacity_j_per_g_k": {"100 K": 0.262, "150 K": 0.411, "200 K": 0.537, "250 K": 0.641, "300 K": 0.728, "400 K": 0.858, "500 K": 0.945, "600 K": 1.0}, "vibrational_entropy_at_300_k_j_per_k_and_mole_of_atoms": 14.7, "zero_point_energy_mev_per_atom": 98.4}, "vibrations": {"method": "Our sums over the same harmonic r²SCAN+rVV10 modes and Allen–Feldman diffusivities of our DFT code, with the cells pooled. A participation ratio is 1 where all atoms share a mode's energy equally.", "known_error": "They weren't checked against measurements. In four cells of various glasses, VASP's wavenumbers agreed within about 5 cm⁻¹ (root mean square). So small a cell describes the lowest band poorly, and overstates a localised mode's participation ratio.", "columns": ["per cent of the modes", "their mean diffusivity in mm²/s", "per cent of the conductivity at 300 K", "their mean participation ratio at Γ", "per cent of the infrared intensity at Γ, by the Born charges of every cell"], "by_wavenumber_per_cm": {"0 to 100": [6.1, 0.911, 18.5, 0.46, 0.2], "100 to 200": [12.0, 0.705, 27.1, 0.5, 0.6], "200 to 300": [13.1, 0.543, 21.2, 0.47, 1.7], "300 to 400": [13.6, 0.396, 14.4, 0.47, 5.5], "400 to 500": [10.7, 0.29, 7.2, 0.42, 8.7], "500 to 600": [6.6, 0.281, 3.6, 0.33, 6.5], "600 to 700": [6.4, 0.286, 2.9, 0.32, 7.1], "700 to 800": [7.2, 0.247, 2.2, 0.28, 8.6], "800 to 900": [6.0, 0.167, 1.0, 0.19, 10.7], "900 to 1000": [3.8, 0.107, 0.3, 0.1, 12.5], "1000 to 1100": [7.2, 0.205, 0.8, 0.18, 25.2], "1100 to 1200": [5.7, 0.273, 0.7, 0.17, 10.2], "1200 to 1300": [1.5, 0.172, 0.1, 0.07, 2.5]}}, "dielectric_response": {"method": "Perturbation theory in r²SCAN+rVV10 by our DFT code, on a shifted 2×2×2 mesh, with the ions' part from the harmonic modes at Γ. One soft mode can dominate that part in a cell, so these are medians over every cell.", "known_error": "These weren't themselves checked against measurements. In 356 oxide cells both constants were a median 2% above those of a method in VASP, whose static constant erred by about 25% against measured oxides. That one was 1.6 to 1.8 times too high for five of nine films with much La or Zr, and only 0.4 to 0.6 of the four highest measured constants, those of Nb₂O₅, SrTa₂O₆, LaLuO₃ and a bismuth borate.", "electronic_dielectric_constant": 2.44, "static_dielectric_constant": 5.27, "mean_born_charges_e": {"Al": 2.72, "O": -1.72, "Si": 3.31, "Ti": 3.88}}, "run_times": ["r²SCAN+rVV10 relaxation, perturbation theory with a field and Allen–Feldman sums in our DFT code, 6 runs (100 to 102 atoms): 425 to 836 s each on 16 vCPUs (AMD EPYC)."]}